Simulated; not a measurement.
{"material": "amorphous As₁₂Se₈₈", "family": "selector and phase-change alloys", "design": {"base": "Se", "second": "As", "second_percent": 12, "third": null, "third_percent": 0, "fourth": null, "fourth_percent": 0}, "nominal_atomic_percent": {"As": 12.0, "Se": 88.0}, "method": "One cell of this glass, which learned potentials quenched from the melt and DFT then relaxed. One cell's values scatter about the glass's. The melts were cooled under a load, which was chosen to bring six trial glasses near their measured densities. So fast a quench leaves more disorder than a real glass has, and the composition may really crystallise or unmix. VASP then calculated the cells in r²SCAN+rVV10 at one k-point, without spin. A learned potential proposes how the ions follow a strain or a field, and directions in which it slides are pinned. That can leave one cell's modulus a fifth too high. The moduli are Voigt's averages, an upper bound. Neighbours are counted within 0.4 Å of the sum of their covalent radii but not across four-membered rings, and their means are over the atoms. The mean bond length averages each kind of bond's median. The formation energy is from the elements' crystals and molecules, with no correction. The electrons' responses are plain r²SCAN's. The spectrum is of independent electrons on a finer mesh, with the empty bands raised by HSE06's shift. Tauc's line is fitted where α is 100,000 to 400,000 per cm. The index is at 1550 nm, from that spectrum alone. The index leaves out the defects' absorption, below the Tauc gap or under 0.25 eV in r²SCAN. A nearly gapless cell's index can be a fifth from the others'.", "check_against_measurements": {"summary": "Against measurements on chalcogenide films and glasses, this method's mean error, and its root-mean-square error in a change, were: density 3% low and 4% (32 cases, and 1 with no value); Young's modulus 14% low and 20% (32 cases); index 7% high and 11% (18 cases); dielectric constant κ 4% high and 24% (8 cases, and 2 with no value); Tauc gap 22% low and 29% (27 cases). Over amorphous materials of all sorts, they were 1% high and 2% for 50 bond lengths, and 1% high and 13% for 53 coordination numbers. Between like materials the Tauc gap did no better than predicting no change. There were too few cases to judge dielectric constant κ. No formation energy or thermal conductivity was compared.", "properties": {"density": {"bar": "met", "least_change_taken_as_resolved": "10%"}, "Young's modulus": {"bar": "missed, with an error in a change of 20%, against a bar of 13% and 44% for predicting no change", "least_change_taken_as_resolved": "22%"}, "refractive index": {"bar": "missed, with an error in a change of 11%, against a bar of 3.5% and 22% for predicting no change", "least_change_taken_as_resolved": "13%"}, "mean bond length": {"bar": "missed, with an error in a change of 2.7% among films, against a bar of 2% and 22% for predicting no change", "least_change_taken_as_resolved": "4%"}, "mean coordination number": {"bar": "missed, with an error in a change of 13% (15% among films), against a bar of 10% and 69% for predicting no change", "least_change_taken_as_resolved": "17%"}}, "failed": {"Tauc gap, between like materials": "an error in a change of 29%, against a bar of 9% and 24% for predicting no change"}}, "atoms_in_the_cell": {"As": 12, "Se": 88}, "density_g_per_cm3": 4.216, "youngs_modulus_gpa": 10.513, "mean_coordination": 2.12, "mean_bond_length_angstrom": 2.385, "formation_energy_ev_per_atom": 0.063, "static_dielectric_constant": 8.563, "refractive_index": 2.674, "tauc_gap_ev": 1.445, "bulk_modulus_gpa": 10.179, "shear_modulus_gpa": 3.959, "electronic_dielectric_constant": 6.994, "hse06_gap_between_levels_at_gamma_ev": 1.806, "failures": [], "structure_from_the_learned_potential": {"cubic_cell_side_angstrom": 14.477, "positions_angstrom": {"As": [[1.636, 9.255, 3.89], [6.437, 13.874, 4.787], [1.795, 6.173, 2.821], [13.086, 0.197, 0.053], [6.329, 9.372, 1.849], [13.339, 7.973, 2.333], [5.114, 8.316, 12.536], [10.499, 5.624, 0.6], [6.867, 11.107, 10.852], [11.602, 9.169, 11.641], [7.809, 3.581, 7.956], [2.385, 11.895, 2.175]], "Se": [[12.883, 10.133, 5.802], [10.531, 10.238, 5.749], [7.783, 0.276, 0.352], [13.004, 0.063, 12.095], [12.84, 6.836, 7.565], [9.195, 12.425, 8.652], [13.356, 9.106, 7.874], [1.814, 0.191, 11.822], [1.747, 0.262, 9.48], [5.368, 13.11, 1.536], [11.752, 6.114, 13.065], [12.199, 11.496, 1.736], [9.422, 9.98, 14.089], [14.29, 7.246, 0.231], [0.88, 2.792, 3.614], [1.804, 0.096, 5.556], [5.054, 3.888, 2.156], [4.225, 2.305, 13.858], [4.572, 11.827, 11.103], [12.179, 14.348, 8.919], [1.198, 12.348, 0.142], [3.02, 8.352, 6.95], [14.009, 6.107, 3.69], [10.725, 11.921, 14.428], [2.714, 5.675, 12.841], [9.792, 12.41, 6.424], [8.828, 6.898, 11.104], [3.982, 10.462, 12.932], [3.838, 9.155, 4.894], [10.799, 4.835, 4.576], [12.909, 2.608, 14.475], [2.946, 5.511, 4.813], [0.772, 11.504, 3.961], [12.176, 3.357, 7.779], [1.805, 3.922, 1.814], [0.274, 3.609, 13.348], [9.408, 0.022, 11.588], [7.909, 1.239, 7.428], [8.362, 0.667, 4.081], [4.767, 5.906, 3.348], [0.986, 0.188, 0.487], [0.308, 5.725, 6.853], [3.788, 10.029, 8.435], [13.67, 12.309, 11.691], [2.51, 9.54, 1.664], [11.032, 7.556, 1.997], [5.726, 0.757, 6.642], [8.102, 7.864, 6.677], [3.584, 7.048, 11.165], [7.425, 3.707, 2.486], [13.555, 8.001, 10.728], [9.584, 1.237, 13.633], [7.409, 9.591, 5.225], [4.103, 0.391, 12.461], [10.163, 8.403, 9.845], [0.684, 9.283, 11.87], [8.881, 13.797, 2.199], [11.8, 11.34, 10.58], [8.292, 6.538, 0.098], [0.56, 3.305, 9.666], [4.692, 0.137, 3.222], [6.884, 11.692, 8.542], [10.83, 1.922, 2.368], [7.912, 5.978, 2.362], [1.18, 12.576, 8.717], [7.125, 0.425, 11.252], [13.706, 4.246, 11.348], [1.605, 5.208, 8.743], [12.166, 3.812, 2.89], [2.7, 2.217, 5.074], [14.435, 1.354, 6.536], [14.095, 9.508, 13.915], [3.022, 11.99, 7.41], [7.136, 2.806, 11.216], [12.584, 14.399, 6.638], [6.309, 8.776, 10.524], [7.147, 10.514, 14.313], [4.639, 4.185, 12.576], [10.247, 5.084, 11.541], [10.488, 3.107, 6.039], [6.656, 4.432, 6.027], [11.031, 1.989, 9.249], [11.628, 12.795, 3.625], [8.402, 9.338, 3.086], [6.239, 6.496, 7.046], [5.43, 11.267, 3.059], [12.52, 0.441, 3.324], [5.873, 3.472, 9.374]]}}, "structure_relaxed_by_dft": {"cubic_cell_side_angstrom": 14.568, "positions_angstrom": {"As": [[1.62, 9.299, 3.83], [6.501, 14.025, 4.716], [1.768, 6.242, 2.988], [13.183, 0.27, 14.527], [6.337, 9.531, 1.764], [13.315, 8.045, 2.557], [5.143, 8.357, 12.635], [10.507, 5.635, 0.677], [6.937, 11.22, 11.004], [11.757, 9.149, 11.731], [7.798, 3.669, 7.913], [2.318, 12.131, 2.351]], "Se": [[12.864, 10.2, 5.979], [10.519, 10.255, 5.891], [7.853, 0.258, 0.324], [13.124, 14.55, 12.117], [12.95, 6.848, 7.689], [9.263, 12.612, 8.731], [13.358, 9.145, 8.044], [1.866, 0.186, 11.924], [1.797, 0.245, 9.559], [5.267, 13.192, 1.452], [11.937, 6.119, 13.354], [12.287, 11.577, 1.866], [9.535, 10.003, 14.367], [14.356, 7.392, 0.483], [0.827, 2.873, 3.668], [1.922, 0.013, 5.387], [5.001, 3.919, 2.176], [4.186, 2.412, 13.927], [4.603, 11.86, 11.208], [12.305, 14.33, 8.948], [1.117, 12.521, 0.315], [2.803, 8.487, 6.967], [14.045, 6.112, 3.797], [10.886, 11.935, 0.018], [2.666, 5.746, 12.76], [9.757, 12.445, 6.472], [9.025, 6.827, 11.335], [4.109, 10.578, 13.099], [3.784, 9.173, 4.933], [10.903, 4.767, 4.537], [13.03, 2.692, 14.35], [3.004, 5.494, 4.911], [0.72, 11.521, 4.133], [12.273, 3.243, 7.719], [1.75, 4.035, 1.873], [0.334, 3.558, 13.23], [9.419, 0.053, 11.614], [7.915, 1.32, 7.362], [8.464, 0.704, 4.035], [4.777, 5.934, 3.419], [0.987, 0.305, 0.428], [0.345, 5.846, 6.886], [3.798, 10.009, 8.478], [13.805, 12.301, 11.836], [2.488, 9.813, 1.641], [11.033, 7.486, 2.224], [5.731, 0.786, 6.593], [8.005, 7.924, 6.571], [3.618, 7.171, 11.181], [7.381, 3.776, 2.411], [13.745, 7.935, 10.905], [9.685, 1.201, 13.702], [7.389, 9.699, 5.157], [4.121, 0.436, 12.619], [10.319, 8.256, 9.97], [0.705, 9.244, 12.163], [8.917, 13.848, 2.187], [11.977, 11.303, 10.644], [8.357, 6.648, 0.095], [0.829, 3.328, 9.508], [4.752, 0.2, 3.152], [6.972, 11.865, 8.706], [10.948, 1.92, 2.257], [7.859, 6.051, 2.356], [1.251, 12.68, 8.763], [7.166, 0.526, 11.253], [13.86, 3.963, 11.124], [1.74, 5.373, 8.734], [12.295, 3.795, 2.813], [2.664, 2.223, 5.091], [0.01, 1.162, 6.453], [14.035, 9.571, 14.09], [3.198, 12.079, 7.584], [7.236, 2.924, 11.222], [12.714, 14.309, 6.679], [6.454, 8.845, 10.713], [7.277, 10.65, 14.367], [4.605, 4.254, 12.572], [10.48, 5.042, 11.817], [10.569, 3.03, 5.981], [6.559, 4.482, 6.004], [11.129, 1.896, 9.203], [11.643, 12.962, 3.688], [8.408, 9.432, 3.027], [6.128, 6.575, 6.976], [5.454, 11.412, 3.041], [12.595, 0.46, 3.277], [5.918, 3.573, 9.425]]}}, "run_times": ["melt and quench on a learned NEP in LAMMPS, and an anneal on PET-MAD-S 1.6, 6 runs (100 atoms): 654 to 970 s each on 4 vCPUs (AMD EPYC, Intel Xeon).", "r²SCAN+rVV10 relaxation in VASP, 6 runs (100 atoms): 592 to 973 s each on 16 vCPUs (Intel Xeon).", "r²SCAN response to a field in VASP, with no result, 2 runs: 60 to 95 s each on 16 vCPUs (AMD EPYC).", "r²SCAN+rVV10 elastic constants in VASP, 6 runs (100 atoms): 674 to 1,179 s each on 16 vCPUs (AMD EPYC, Intel Xeon).", "HSE06 levels in VASP, 4 runs (100 atoms): 171 to 1,158 s each on 16 vCPUs (AMD EPYC, Intel Xeon).", "r²SCAN optical spectrum in VASP, 4 runs (100 atoms): 440 to 683 s each on 16 vCPUs (Intel Xeon).", "r²SCAN response to a field in VASP, 2 runs (100 atoms): 1,107 to 1,236 s each on 16 vCPUs (Intel Xeon).", "r²SCAN+rVV10 force constants in VASP, 2 runs (100 atoms): 375 to 419 s each on 16 vCPUs (Intel Xeon)."]}